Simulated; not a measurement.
{"formula": "SnAs3", "space_group": "Pmm2", "property": "plasma frequency and Fermi velocity", "method": {"name": "r²SCAN", "program": "The DFT code and BoltzTraP2 26.3.1", "known_error": "In our tests on 28 metals, its plasma frequencies missed the measured ones by 13% in the median and were mostly too high, most of all in the magnets Fe and FeSn, at 1.7 and 2.6 times the measured."}, "notes": ["BoltzTraP2 interpolated the bands from 936 irreducible k-points. The sums over the Fermi surface are at 300 K, without spin–orbit coupling. The plasma frequency is Drude's, unscreened. All electrons are taken to have one mean free path λ, which isn't calculated. Correlations that make electrons heavier are left out."], "values": {"plasma_frequency_eV": 6.0, "rms_fermi_velocity_1e5_m_per_s": 10.1, "resistivity_times_mean_free_path_1e-16_ohm_m2": 15.1, "lowest_plasma_frequency_eV": 3.48, "highest_plasma_frequency_eV": 8.92, "resistivity_times_mean_free_path_along_best_axis_1e-16_ohm_m2": 7.61, "resistivity_times_mean_free_path_along_worst_axis_1e-16_ohm_m2": 33.0}, "structure": {"cell": {"a": 3.878, "b": 5.532, "c": 4.343}, "sites": [["Sn", "1a", 0, 0, 0], ["As", "1b", 0, 0.5, 0.1375], ["As", "1c", 0.5, 0, 0.5709], ["As", "1d", 0.5, 0.5, 0.5084]], "relaxed_in": "r²SCAN", "starting_structure": "a calculated one from the Alexandria database"}, "ground_state": {"method": "r²SCAN", "program": "dft", "energy_above_hull_meV_per_atom": 78, "magnetic_order": "none"}, "notes_on_the_results": {"notes": ["The plasma frequency is 8.92 eV along b, 4.06 along a and 3.48 along c, with a root mean square of 6.00. On their own k-mesh, these sums have 0.32 states per eV and atom at the Fermi level.", "The resistivity times λ is 7.61 × 10⁻¹⁶ Ω m² along b, 26.7 along a and 33.0 along c, with a harmonic mean of 15.1.", "The remaining notes are on the crystal's structure and ground state.", "Another structure of this formula, one built by analogy with a form of SnP₃, in space group R-3m, lies 78 meV per atom below the crystal."]}, "run_times": {"this_property": ["r²SCAN single point with band energies, 4 runs (4 atoms, 480 k-points): from 21 s (bands at 140 k-points) to 38 s (bands at 320 k-points) on 4 vCPUs (Intel Xeon), summing to 1.9 min.", "r²SCAN single point with band energies (4 atoms, 480 k-points, bands at 936 k-points): 16 s on 16 vCPUs (Intel Xeon).", "BoltzTraP2, band interpolation and Boltzmann transport, 3 runs (4 atoms, 3 bands): from 6 s (140 irreducible k-points) to 10 s (936 irreducible k-points) on 4 vCPUs (AMD EPYC), summing to 24 s.", "Together these used 14 vCPU-minutes."]}}